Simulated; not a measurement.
{"material": "amorphous SiO₂/largely crystalline HfO₂ with an oxide layer of 50% Ga and 50% Lu", "family": "dipole layers between amorphous silica and largely crystalline hafnia", "design": {"dopant": "Ga", "codopant": "Lu", "share": 50}, "added_cations_1e14_per_cm2": {"Ga": 3.63, "Lu": 3.63}, "method": "Learned potentials made this structure. NEP89 quenched the two films, and PET-MAD relaxed them, and then, with every mass set to 25 u, melted the middle of the stack at 5000 K, held it at 3200 K for 4.5 ps, cooled it to 1400 K in 9 ps and then to 100 K, and relaxed it. r²SCAN at 500 eV (PAW, Γ point, dipole correction) then relaxed it for up to 12 steps, towards 0.12 eV/Å. Atoms tagged 0 stayed where the potentials put them, and those tagged 2 moved as one body. The undoped stacks' and crystalline oxides' values were calculated beforehand in the DFT code, with the same PAW files. A threshold shift is the vacuum step of a blank, which is the same stack with a layer of HfO₂, less this stack's.", "check_against_measurements": "This method missed its check: for six elements, differences between mean shifts were 0.32 V off, where 0.25 was allowed and predicting no change gives 0.44. That supports a large change's direction, and not its size. The other quantities are unchecked. No measured shift was compared for Ga. No measured shift was compared for Lu.", "limits": "There is no silicon channel, gate metal or fixed charge, and the layer was put at the interface by hand. The potentials have no explicit long-range electrostatics. PET-MAD's energies favour large dipoles more than r²SCAN's do, so it probably exaggerates differences between layers. The slab's free faces can set its gap. The melt's height is fixed by an assumed volume for each oxide, which the added thickness mostly repeats.", "note": "This is one small glass. Its step scatters from glass to glass by 0.6 to 1.2 V, depending on the layer, so only the mean of many is a prediction. A state's shares are as the DFT code divides it among the atoms, and another division would give other shares.", "zero_of_the_shifts": "The blank only adds HfO₂ to HfO₂, which should shift nothing, yet its vacuum step lies 0.26 ± 0.05 V from that of the stack with no layer, for an unknown cause. So the zero of these shifts is unsure by about that much, and those from the blank were mostly more negative than the measured ones.", "threshold_shift_of_all_cells_V": {"mean": 0.022, "standard_error": 0.071, "cells": 127, "mean_from_the_stack_with_no_layer": 0.288}, "r2SCAN": {"vacuum_step_hafnia_less_silica_eV": -0.138, "slab_gap_eV": 3.704, "highest_filled_state_shares": {"O": 0.95, "Si": 0.0, "Hf": 0.05, "Ga": 0.0, "Lu": 0.0}, "lowest_empty_state_shares": {"O": 0.6, "Si": 0.05, "Hf": 0.14, "Ga": 0.15, "Lu": 0.07}, "threshold_shift_V": -1.355, "largest_force_left_eV_per_angstrom": 0.091, "dopants": {"Ga": {"effective_coordination_number": 4.06, "oxygen_bond_angstrom": 1.869, "share_of_its_oxygens_on_Si": 0.08, "share_of_its_oxygens_on_Hf": 0.69}, "Lu": {"effective_coordination_number": 4.99, "oxygen_bond_angstrom": 2.209, "share_of_its_oxygens_on_Si": 0.45, "share_of_its_oxygens_on_Hf": 0.6}}, "Si_O_Si_bridges": 41, "oxygens_on_one_Si": 14, "O_O_bonds": 0}, "HSE06_on_that_structure": {"vacuum_step_hafnia_less_silica_eV": -0.184, "slab_gap_eV": 4.77}, "structure_from_the_learned_potentials": {"cell_angstrom": [10.5, 10.5, 29.0], "elements": "O Si Si O O Si Si O O Si O O Si O O O O O Si O O O O O O O O O Si O O Si O O O Si Si O O O Si O O O Si O O Si O O Si Si Si O Si O O O O Si O O Si Si Si O Si Si O O O O Hf Hf O Hf Hf O O O Hf Hf O O O O O O O O O O Hf O O O Hf Hf Hf O O O O O O Hf O Hf O O O O O O O O O Hf Hf Hf O O O Hf O O O Hf O O Hf Hf Hf O O Hf O O Hf O O Hf O Hf O O O O Ga Lu O Lu O O Ga O Lu O O Ga O O Lu Ga", "tags": "10001011111010010011000010101010111011110000100001011100011010100010011012111211221212221212222112122111222112121122222121111112121121222211112211111111111111111111", "positions_angstrom": [[10.169, 10.194, 10.376], [2.773, 7.508, 6.181], [5.548, 6.995, 6.985], [3.584, 1.217, 7.926], [2.559, 1.884, 10.369], [3.217, 6.475, 8.692], [10.086, 2.796, 12.941], [3.324, 1.753, 12.94], [3.226, 9.085, 12.167], [4.503, 9.327, 11.265], [8.472, 2.35, 9.405], [2.497, 7.604, 7.781], [2.27, 2.351, 11.9], [8.548, 8.969, 6.023], [0.393, 4.509, 6.76], [9.257, 7.711, 11.279], [6.854, 7.806, 7.497], [10.115, 5.268, 9.123], [3.838, 1.308, 9.53], [5.787, 10.072, 11.994], [9.142, 8.653, 8.594], [6.147, 5.694, 6.224], [2.276, 0.732, 5.794], [8.913, 0.657, 7.56], [2.912, 6.622, 10.288], [10.33, 0.14, 5.416], [0.193, 9.092, 12.93], [8.212, 4.478, 7.467], [9.744, 9.25, 11.665], [4.796, 1.503, 5.644], [9.262, 3.551, 11.724], [2.027, 4.667, 6.714], [4.195, 10.297, 9.984], [8.303, 9.86, 12.253], [5.017, 2.371, 9.957], [0.05, 9.358, 9.014], [5.564, 3.879, 9.712], [7.466, 4.15, 15.513], [9.898, 1.161, 16.949], [4.272, 6.32, 12.772], [6.69, 4.342, 6.924], [7.545, 0.778, 5.3], [4.416, 7.71, 6.029], [2.776, 3.269, 6.304], [7.144, 0.213, 11.412], [5.593, 3.934, 8.066], [2.401, 5.958, 5.746], [9.656, 5.201, 7.575], [9.346, 6.672, 6.964], [7.348, 1.78, 11.744], [8.824, 0.057, 6.028], [4.332, 6.444, 11.176], [1.49, 4.984, 13.159], [0.904, 8.146, 9.69], [1.202, 10.078, 6.121], [2.55, 5.073, 8.202], [4.798, 6.534, 8.346], [0.272, 4.073, 13.785], [4.76, 5.027, 10.498], [6.364, 1.635, 6.057], [7.0, 4.092, 10.443], [6.475, 1.238, 7.639], [8.049, 2.952, 10.855], [3.366, 1.736, 6.411], [7.773, 1.135, 8.622], [0.888, 9.844, 7.712], [7.637, 5.743, 15.62], [8.456, 7.984, 7.289], [6.737, 3.186, 5.812], [2.261, 4.007, 12.1], [7.32, 0.073, 9.797], [1.851, 8.677, 5.528], [4.697, 3.464, 19.498], [4.571, 2.188, 23.274], [9.894, 9.74, 20.101], [8.19, 1.682, 18.463], [8.037, 5.29, 19.14], [2.82, 1.04, 23.698], [1.798, 1.871, 15.548], [7.655, 1.694, 16.334], [2.818, 10.105, 22.171], [6.323, 10.104, 22.169], [4.289, 4.135, 17.646], [4.57, 3.441, 21.692], [7.424, 7.12, 19.356], [6.323, 8.731, 23.639], [9.821, 8.73, 23.65], [8.082, 8.693, 21.688], [9.226, 8.899, 15.627], [2.818, 6.292, 23.7], [6.398, 10.004, 20.045], [4.571, 0.716, 21.884], [9.818, 4.85, 22.175], [8.07, 5.969, 21.88], [6.322, 1.039, 23.697], [2.787, 9.767, 20.088], [8.139, 8.879, 19.533], [4.57, 7.438, 23.271], [4.333, 5.758, 14.726], [1.062, 8.692, 21.688], [8.073, 3.443, 21.691], [9.604, 1.766, 19.88], [1.467, 2.742, 18.189], [7.909, 10.167, 17.996], [1.07, 0.72, 21.882], [2.817, 4.852, 22.178], [4.569, 5.966, 21.885], [0.254, 3.243, 19.609], [6.328, 4.672, 19.99], [6.322, 3.48, 23.646], [3.708, 8.853, 14.997], [8.073, 0.719, 21.879], [2.308, 5.72, 14.326], [8.905, 6.438, 14.827], [1.069, 3.441, 21.695], [2.816, 8.732, 23.639], [6.32, 6.291, 23.698], [8.073, 2.186, 23.273], [6.32, 4.853, 22.174], [10.129, 7.116, 16.561], [4.572, 8.691, 21.688], [0.744, 5.468, 17.098], [2.255, 7.337, 18.548], [4.539, 10.291, 19.329], [4.752, 1.249, 15.572], [9.825, 5.014, 20.051], [6.318, 6.501, 15.022], [8.072, 7.438, 23.27], [1.655, 9.93, 17.739], [9.816, 3.478, 23.649], [1.064, 8.831, 19.462], [2.562, 5.338, 17.935], [1.067, 7.44, 23.272], [2.886, 4.646, 19.843], [9.817, 6.287, 23.7], [9.821, 10.1, 22.173], [9.82, 1.035, 23.7], [1.068, 5.967, 21.884], [2.842, 8.402, 16.804], [9.004, 3.56, 18.096], [3.64, 6.48, 16.529], [0.174, 6.577, 10.501], [2.82, 3.481, 23.65], [1.07, 2.186, 23.277], [1.255, 7.942, 15.669], [6.372, 2.498, 18.516], [4.389, 3.822, 14.868], [0.74, 1.916, 12.237], [1.261, 1.191, 17.149], [8.035, 8.336, 14.05], [5.117, 7.839, 10.831], [9.398, 2.998, 15.857], [4.54, 9.532, 17.456], [9.227, 2.032, 14.015], [3.368, 2.138, 14.708], [9.964, 7.939, 18.366], [5.833, 2.9, 16.403], [4.034, 1.62, 19.239], [6.816, 9.644, 15.158], [8.369, 10.422, 16.202], [8.182, 6.036, 17.143], [0.973, 6.281, 12.318], [1.997, 8.146, 13.537], [5.087, 9.955, 15.612]]}, "structure_after_r2SCAN": {"cell_angstrom": [10.5, 10.5, 29.0], "elements": "O Si Si O O Si Si O O Si O O Si O O O O O Si O O O O O O O O O Si O O Si O O O Si Si O O O Si O O O Si O O Si O O Si Si Si O Si O O O O Si O O Si Si Si O Si Si O O O O Hf Hf O Hf Hf O O O Hf Hf O O O O O O O O O O Hf O O O Hf Hf Hf O O O O O O Hf O Hf O O O O O O O O O Hf Hf Hf O O O Hf O O O Hf O O Hf Hf Hf O O Hf O O Hf O O Hf O Hf O O O O Ga Lu O Lu O O Ga O Lu O O Ga O O Lu Ga", "tags": "10001011111010010011000010101010111011110000100001011100011010100010011012111211221212221212222112122111222112121122222121111112121121222211112211111111111111111111", "positions_angstrom": [[10.173, 10.208, 10.356], [2.773, 7.508, 6.181], [5.548, 6.995, 6.985], [3.584, 1.217, 7.926], [2.546, 1.888, 10.299], [3.217, 6.475, 8.692], [10.112, 2.731, 12.894], [3.402, 1.777, 12.818], [3.224, 9.095, 12.083], [4.516, 9.332, 11.217], [8.455, 2.359, 9.394], [2.497, 7.604, 7.781], [2.283, 2.345, 11.834], [8.548, 8.969, 6.023], [0.393, 4.509, 6.76], [9.298, 7.703, 11.256], [6.854, 7.806, 7.497], [10.115, 5.268, 9.123], [3.848, 1.315, 9.518], [5.798, 10.049, 11.971], [9.142, 8.653, 8.594], [6.147, 5.694, 6.224], [2.276, 0.732, 5.794], [8.913, 0.657, 7.56], [2.887, 6.616, 10.282], [10.33, 0.14, 5.416], [0.254, 9.113, 12.87], [8.212, 4.478, 7.467], [9.768, 9.25, 11.644], [4.796, 1.503, 5.644], [9.284, 3.511, 11.695], [2.027, 4.667, 6.714], [4.234, 10.308, 9.942], [8.311, 9.83, 12.216], [5.02, 2.377, 9.958], [0.05, 9.358, 9.014], [5.56, 3.884, 9.718], [7.545, 4.133, 15.356], [9.988, 1.164, 16.847], [4.233, 6.386, 12.743], [6.69, 4.342, 6.924], [7.545, 0.778, 5.3], [4.416, 7.71, 6.029], [2.776, 3.269, 6.304], [7.152, 0.198, 11.399], [5.593, 3.934, 8.066], [2.401, 5.958, 5.746], [9.656, 5.201, 7.575], [9.346, 6.672, 6.964], [7.342, 1.765, 11.731], [8.824, 0.057, 6.028], [4.317, 6.465, 11.153], [1.498, 4.938, 13.14], [0.907, 8.14, 9.674], [1.202, 10.078, 6.121], [2.55, 5.073, 8.202], [4.798, 6.534, 8.346], [0.278, 4.017, 13.752], [4.752, 5.045, 10.486], [6.364, 1.635, 6.057], [6.993, 4.094, 10.461], [6.475, 1.238, 7.639], [8.041, 2.944, 10.853], [3.366, 1.736, 6.411], [7.773, 1.135, 8.622], [0.888, 9.844, 7.712], [7.712, 5.719, 15.465], [8.456, 7.984, 7.289], [6.737, 3.186, 5.812], [2.225, 3.998, 12.02], [7.329, 0.066, 9.785], [1.851, 8.677, 5.528], [4.752, 3.498, 19.347], [4.593, 2.258, 23.105], [9.922, 9.799, 19.923], [8.285, 1.694, 18.366], [8.048, 5.286, 18.987], [2.842, 1.109, 23.529], [1.873, 1.859, 15.387], [7.735, 1.705, 16.246], [2.84, 10.175, 22.002], [6.345, 10.173, 22.0], [4.354, 4.162, 17.496], [4.592, 3.51, 21.523], [7.476, 7.126, 19.166], [6.345, 8.801, 23.47], [9.843, 8.8, 23.481], [8.104, 8.762, 21.518], [9.239, 8.874, 15.54], [2.84, 6.362, 23.53], [6.454, 10.053, 19.888], [4.593, 0.786, 21.714], [9.84, 4.92, 22.006], [8.092, 6.038, 21.71], [6.344, 1.108, 23.528], [2.782, 9.866, 19.929], [8.178, 8.885, 19.382], [4.592, 7.508, 23.102], [4.38, 5.725, 14.671], [1.084, 8.762, 21.518], [8.095, 3.512, 21.521], [9.716, 1.847, 19.76], [1.554, 2.793, 18.01], [7.962, 10.192, 17.864], [1.092, 0.789, 21.713], [2.839, 4.921, 22.008], [4.591, 6.035, 21.715], [0.325, 3.335, 19.423], [6.314, 4.764, 19.846], [6.344, 3.55, 23.476], [3.745, 8.863, 14.896], [8.094, 0.789, 21.71], [2.365, 5.585, 14.314], [8.981, 6.413, 14.683], [1.091, 3.511, 21.526], [2.838, 8.801, 23.47], [6.342, 6.36, 23.529], [8.094, 2.256, 23.104], [6.342, 4.922, 22.005], [10.16, 7.124, 16.455], [4.593, 8.76, 21.518], [0.767, 5.46, 16.979], [2.277, 7.349, 18.422], [4.582, 10.288, 19.219], [4.814, 1.24, 15.495], [9.841, 5.082, 19.892], [6.401, 6.503, 14.861], [8.094, 7.508, 23.101], [1.701, 9.939, 17.582], [9.838, 3.548, 23.48], [1.092, 8.865, 19.328], [2.601, 5.342, 17.791], [1.089, 7.509, 23.102], [2.91, 4.668, 19.691], [9.839, 6.356, 23.53], [9.843, 10.17, 22.004], [9.842, 1.105, 23.531], [1.09, 6.037, 21.714], [2.884, 8.411, 16.707], [9.11, 3.575, 17.944], [3.702, 6.497, 16.422], [0.22, 6.565, 10.504], [2.842, 3.551, 23.481], [1.091, 2.255, 23.108], [1.302, 7.922, 15.562], [6.52, 2.632, 18.412], [4.504, 3.796, 14.739], [0.773, 1.87, 12.189], [1.354, 1.212, 17.009], [7.995, 8.28, 13.99], [5.112, 7.841, 10.77], [9.521, 3.031, 15.778], [4.597, 9.503, 17.358], [9.27, 1.954, 13.964], [3.464, 2.134, 14.595], [9.996, 7.937, 18.247], [5.926, 2.89, 16.292], [4.191, 1.627, 18.989], [6.848, 9.661, 15.071], [8.446, 10.449, 16.082], [8.222, 6.023, 16.991], [0.99, 6.271, 12.343], [2.031, 8.133, 13.482], [5.13, 9.948, 15.533]]}, "run_times": ["melt and quench of 2 cells with the learned potential PET-MAD, 64 runs (164 atoms): 2,019 to 6,539 s each on 4 vCPUs (AMD EPYC, Intel Xeon).", "r²SCAN relaxation, 128 runs (164 atoms): 152 to 1,283 s each on 16 vCPUs (AMD EPYC, Intel Xeon).", "HSE06 single point, 3 runs (164 atoms): 629 to 732 s each on 16 vCPUs (AMD EPYC)."]}